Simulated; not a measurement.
{"formula": "Ti2MnCo3", "space_group": "Cmmm", "property": "plasma frequency and Fermi velocity", "method": {"name": "r²SCAN", "program": "The DFT code and BoltzTraP2 26.3.1", "known_error": "In our tests on 28 metals, its plasma frequencies missed the measured ones by 13% in the median and were mostly too high, most of all in the magnets Fe and FeSn, at 1.7 and 2.6 times the measured."}, "notes": ["BoltzTraP2 interpolated the bands from 432 irreducible k-points. The sums over the Fermi surface are at 300 K, without spin–orbit coupling. The plasma frequency is Drude's, unscreened. All electrons are taken to have one mean free path λ, which isn't calculated. Correlations that make electrons heavier are left out.", "These are the figures of the magnetic order that is given, and can change much with that order.", "The remaining notes are on the crystal's structure and ground state.", "r²SCAN puts the magnetic metals Cr, Fe and Co too low in energy beside many of their compounds, so one that has been made can seem unstable, most of all where that element is among its competing phases.", "r²SCAN can give a metal moments that are too large, or that the real one lacks, and can choose the wrong order."], "structure": {"cell": {"a": 4.137, "b": 12.427, "c": 2.987}, "sites": [["Ti", "4i", 0, 0.3368, 0], ["Mn", "2a", 0, 0, 0], ["Co", "2c", 0.5, 0, 0.5], ["Co", "4j", 0, 0.1685, 0.5]], "relaxed_in": "r²SCAN", "starting_structure": "a calculated one from the Alexandria database"}, "values": {"plasma_frequency_eV": 3.66, "rms_fermi_velocity_1e5_m_per_s": 4.64, "resistivity_times_mean_free_path_1e-16_ohm_m2": 17.7, "lowest_plasma_frequency_eV": 3.28, "highest_plasma_frequency_eV": 4.24, "resistivity_times_mean_free_path_along_best_axis_1e-16_ohm_m2": 13.3, "resistivity_times_mean_free_path_along_worst_axis_1e-16_ohm_m2": 22.0, "spin_polarisation_of_current_percent": 71}, "ground_state": {"method": "r²SCAN", "program": "dft", "energy_above_hull_meV_per_atom": 6, "magnetic_order": "ferromagnetic"}, "notes_on_the_results": {"notes": ["The plasma frequency is 4.24 eV along a, 3.37 along b and 3.28 along c, with a root mean square of 3.66.", "The resistivity times λ is 13.3 × 10⁻¹⁶ Ω m² along a, 20.4 along b and 22.0 along c, with a harmonic mean of 17.7.", "The mean plasma frequency is 3.38 eV for the majority spin and 1.40 eV for the minority spin, which add in squares. In these sums the two spins have 0.24 and 0.06 states per eV and atom, with root-mean-square velocities of 4.80 and 3.98 × 10⁵ m/s. With one relaxation time, the current's spin polarisation is 71%, in favour of the majority spin.", "The remaining notes are on the crystal's structure and ground state.", "The crystal lies 6 meV per atom above another structure of this formula, one built by analogy with a form of Ti₂Co₃Ga, in space group P-3m1."]}, "run_times": {"this_property": ["r²SCAN single point with band energies, 3 runs (6 atoms, 1,056 k-points, spin-polarised): from 14 s (bands at 170 k-points) to 17 s (bands at 320 k-points) on 16 vCPUs (AMD EPYC), summing to 48 s.", "BoltzTraP2, band interpolation and Boltzmann transport, 2 runs (6 atoms): 6 s (9 bands, 170 irreducible k-points) and 6 s (10 bands, 432 irreducible k-points) on 4 vCPUs (AMD EPYC).", "Together these used 14 vCPU-minutes."]}}